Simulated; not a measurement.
{"formula": "Th2C2Se", "space_group": "C2/c", "property": "relaxed structure and formation energy", "method": {"name": "r²SCAN", "program": "our DFT code", "known_error": "On compounds other than oxides and halides in our tests, it missed measured formation enthalpies by 0.06 eV per atom and volumes by 1.6% on average. Its competing phases and elements may have used any of our builds. Put on one zero, their energies agreed within 0.13 meV per atom in nine of ten, but about one magnetic run in fifty ended in another state."}, "notes": ["A learned potential took the relaxation's first steps, and DFT finished it. No distortion of lower symmetry was looked for, except any that an order of spins or orbitals brings, so the crystal may be unstable against one.", "The values with spin–orbit coupling rest on a further run, with no atom moved. All the others leave it out. In our tests on ThN and ThTe, the coupling raised the formation energy by 0.01 eV per atom in our DFT code, but by 0.06 and 0.03 in VASP.", "The hull is built from a list of measured and predicted phases of these elements, in the same method. Most of those were relaxed by a learned potential and then loosely by DFT, which in a few left the potential's cell as it was.", "In our tests the cohesive energies of Th to Cm missed by up to 1 eV per atom.", "The states at the Fermi level are averaged over about 0.1 eV.", "Our list of phases has no other structure of this formula, so none was compared.", "Thorium has no stable isotope, so this crystal is radioactive."], "values": {"formation_energy_eV_per_atom": -1.112, "energy_above_hull_meV_per_atom": 0, "cohesive_energy_eV_per_atom": 7.04, "band_gap_eV": 0.0, "states_at_fermi_level_per_eV_per_atom": 0.31, "unenhanced_sommerfeld_coefficient_mJ_per_K2_per_mol_of_atoms": 0.73, "density_g_per_cm3": 9.36, "volume_Å3_per_atom": 20.13, "magnetic_order": "none", "formation_energy_with_spin_orbit_eV_per_atom": -1.103, "band_gap_with_spin_orbit_eV": 0.0, "states_at_fermi_level_with_spin_orbit_per_eV_per_atom": 0.3, "dimensions_of_bonding": 3, "is_polar": false, "nearest_neighbours_Å": {"C–C": 1.41, "Th–C": 2.31, "Th–Se": 3.1}, "neighbours": {"Th": "5 C (1 at 2.31 and 4 at 2.61 to 2.81 Å) and 3 Se (1 at 3.10, 1 at 3.16 and 1 at 3.18 Å) [1 more C at 3.71 Å]", "C": "1 C at 1.41 Å and 5 Th (1 at 2.31 and 4 at 2.61 to 2.81 Å)", "Se": "6 Th (2 at 3.10, 2 at 3.16 and 2 at 3.18 Å)"}, "shortest_distances_of_other_pairs_Å": {"Th–Th": 3.66}, "lowest_mixture_of_other_formulas": [{"formula": "Th2CSe", "space_group": "R-3m", "share_of_atoms": 0.8, "formation_energy_eV_per_atom": -1.269, "structure_is_from": "Alexandria"}, {"formula": "C", "share_of_atoms": 0.2}], "energy_above_that_mixture_meV_per_atom": -97}, "structure": {"cell": {"a": 14.335, "b": 4.242, "c": 6.749, "beta": 101.14}, "sites": [["Th", "8f", 0.148, 0.2037, 0.1471], ["C", "8f", 0.2205, 0.3671, 0.5287], ["Se", "4e", 0, 0.7089, 0.25]], "relaxed_in": "r²SCAN", "before_relaxation": {"source": "a calculated one from the Alexandria database", "space_group": "C2/c", "cell": {"a": 14.295, "b": 4.237, "c": 6.76, "beta": 101.09}, "sites": [["Th", "8f", 0.1473, 0.2005, 0.1469], ["C", "8f", 0.2208, 0.3676, 0.529], ["Se", "4e", 0, 0.7048, 0.25]]}}, "notes_on_the_results": {"notes": ["Through its 5 C and 3 Se, Th shares faces with 4 Th, edges with 10 Th, and corners with 3 Th.", "The formation energy is relative to fcc Th, graphite and trigonal Se.", "The relaxed crystal is itself among the listed phases, one from Alexandria.", "No lower state came from starting with parallel spins."]}, "run_times": {"relaxation_and_ground_state": ["The learned potential PET-MAD, first guess at the structure, which DFT may not use (10 atoms): 14 s on 4 vCPUs (AMD EPYC).", "Our DFT code, r²SCAN single point, 5 runs (10 atoms): from 7 s (160 k-points, light settings) to 36 s (540 k-points) on 4 vCPUs, summing to 1.9 min.", "Our DFT code, r²SCAN relaxation (10 atoms, 225 k-points, 7 steps): 10 s on 16 vCPUs (AMD EPYC).", "Our DFT code, r²SCAN single point with band energies (10 atoms, 225 k-points, bands at 314 k-points): 1.7 min on 4 vCPUs (Intel Xeon Platinum 8175M).", "Our DFT code, r²SCAN single point with density of states (10 atoms, 135 k-points, 1,080-point k-mesh for the density of states): 17 s on 4 vCPUs (Intel Xeon 6975P-C).", "Our DFT code, r²SCAN+SOC single point with density of states (10 atoms, 135 k-points, 1,080-point k-mesh for the density of states): 46 s on 16 vCPUs (Intel Xeon).", "Together these used 32 vCPU-minutes."]}}